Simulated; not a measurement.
{"formula": "Mg2Cr3VS8", "space_group": "R-3m", "property": "magnetic ordering temperature, exchange couplings and magnons", "method": {"name": "r²SCAN linear response, with a classical Monte Carlo", "program": "The DFT code and UppASD 6.0.2", "known_error": "On insulators it came within a fifth of the measured ordering temperature for 10 of 16 in our first test, but within a quarter for only 3 of 11 in a second, where it gave 0.5 to 5 times the measured one."}, "notes": ["These values belong to the calculated collinear order, which may well not be the real one, and another order would have others.", "The spins are turned slightly, with all the electrons free to relax, and the energy is mapped on E = −Σ J e·e over pairs of unit vectors, so a positive J favours parallel spins.", "The response is on a k-mesh of 64 points, with 292 empty bands and a smearing of 0.05 eV.", "The Curie–Weiss temperature is much rougher than an ordering temperature, and can have the wrong sign where couplings compete.", "The remaining notes are on the crystal's structure and ground state.", "r²SCAN can choose the wrong magnetic order, or give one to a crystal that really has none."], "caution": "Some of these results are doubtful; see the notes after them.", "values": {"curie_temperature_K": null}, "structure": {"cell": {"a": 7.219, "c": 17.659}, "sites": [["Mg", "6c", 0, 0, 0.3754], ["Cr", "9d", 0.5, 0, 0.5], ["V", "3a", 0, 0, 0], ["S", "6c", 0, 0, 0.2375], ["S", "18h", 0.1509, 0.8491, 0.0883]], "relaxed_in": "r²SCAN", "starting_structure": "a calculated one from the Materials Project"}, "ground_state": {"method": "r²SCAN", "program": "dft", "energy_above_hull_meV_per_atom": 19, "magnetic_order": "ferromagnetic", "kind_of_order_is_decided_in_this_method": false}, "notes_on_the_results": {"notes": ["Since this calculation closes the gap, none of the figures below is given as a value.", "In this calculation it is a metal, although the ground state has a gap, so what follows are a metal's couplings and may be far from the insulator's. Its spins are Cr 3.01 and V 1.97 μB, with what they induce around them.", "The chief couplings in meV, each with the first atom's number of such neighbours: Cr–V +9.6 (1.33 at 3.61 Å), +7.1 (0.667 at 3.61 Å), +0.35 (4 at 6.25 Å); Cr–Cr +11.1 (4 at 3.61 Å), −1.2 (6 at 7.22 Å), −0.3 (6 at 7.22 Å); V–V +8.7 (2 at 7.22 Å), +5.8 (4 at 7.22 Å), +0.2 (6 at 7.22 Å).", "All of one atom's couplings add up to: Cr +55.0, V +98.4 meV. The model fades them out between 7 and 14 Å, and each sum is of the faded ones, though the chief couplings are given whole. Pairs that the crystal's symmetry relates have different couplings in this order, which no Heisenberg model on a rigid lattice would give. One cause may be that the order strains the cell, so that the pairs' lengths differ from those listed by up to 0.04 Å. The couplings are therefore averaged for all but the magnons, and then add up to: Cr +55.0, V +98.4 meV.", "In the model this order is stable against every small turn, so no spiral, canting or other order lies lower.", "In a classical Monte Carlo (UppASD) it orders at 192 K, against 278 K in mean field. The Curie–Weiss temperature is +226 K.", "Magnons, by UppASD's linear spin-wave theory without anisotropy: their band is 140 meV wide, and the stiffness D of ħω = Dq² is 126 meV Å², the geometric mean of three principal values that run from 110 to 180. That is an exchange stiffness A of 2.1 pJ/m. The higher magnons would be broadened by the electrons' spin flips.", "The remaining notes are on the crystal's structure and ground state.", "The magnetic order is undecided, since an order that lay near or below parallel spins in rougher runs has no final run on this structure.", "A distortion to a lower symmetry strains the crystal by up to 0.6% and shifts atoms by up to 0.02 Å, which is averaged out in the structure that is given.", "Without a U, the gap in r²SCAN of a compound with moments on an open d shell can be several times too narrow."]}, "run_times": {"this_property": ["r²SCAN single point (28 atoms, 30 k-points, spin-polarised, light settings): 30 s on 16 vCPUs (AMD EPYC).", "r²SCAN single point with exchange couplings (28 atoms, 64 k-points, spin-polarised): 21 min on 16 vCPUs (AMD EPYC).", "UppASD, classical Heisenberg Monte Carlo temperature scan with the model's ground state and spin waves (8 spins and 712 couplings per cell, supercells of some thousands of spins): 15 s on 16 vCPUs (Intel Xeon).", "Together these used 5.8 vCPU-hours."]}}